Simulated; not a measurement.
{"formula": "MgCd2RuO6", "space_group": "P2_1/c", "property": "plasma frequency and Fermi velocity", "method": {"name": "r²SCAN", "program": "The DFT code and BoltzTraP2 26.3.1", "known_error": "In our tests on 28 metals, its plasma frequencies missed the measured ones by 13% in the median and were mostly too high, most of all in the magnets Fe and FeSn, at 1.7 and 2.6 times the measured."}, "notes": ["BoltzTraP2 interpolated the bands from 683 irreducible k-points. The sums over the Fermi surface are at 300 K, without spin–orbit coupling. The plasma frequency is Drude's, unscreened. All electrons are taken to have one mean free path λ, which isn't calculated. Correlations that make electrons heavier are left out.", "These are the figures of the magnetic order that is given, and can change much with that order.", "The remaining notes are on the crystal's structure and ground state.", "Without a U, r²SCAN can turn an insulating oxide or halide with moments into a metal.", "r²SCAN can give a metal moments that are too large, or that the real one lacks, and can choose the wrong order."], "caution": "The crystal's structure or ground state is in some doubt; see the notes after the results.", "values": {"plasma_frequency_eV": 1.37, "rms_fermi_velocity_1e5_m_per_s": 1.43, "resistivity_times_mean_free_path_1e-16_ohm_m2": 41.0, "lowest_plasma_frequency_eV": 1.3, "highest_plasma_frequency_eV": 1.42, "resistivity_times_mean_free_path_along_best_axis_1e-16_ohm_m2": 37.7, "resistivity_times_mean_free_path_along_worst_axis_1e-16_ohm_m2": 44.9, "spin_polarisation_of_current_percent": 100}, "structure": {"cell": {"a": 5.344, "b": 5.454, "c": 9.333, "beta": 124.68}, "sites": [["Mg", "2a", 0, 0, 0], ["Cd", "4e", 0.2583, 0.0465, 0.7501], ["Ru", "2d", 0.5, 0, 0.5], ["O", "4e", 0.1614, 0.0385, 0.2597], ["O", "4e", 0.2552, 0.6885, 0.0486], ["O", "4e", 0.3719, 0.208, 0.0552]], "relaxed_in": "r²SCAN", "starting_structure": "a calculated one from the Alexandria database"}, "ground_state": {"method": "r²SCAN", "program": "dft", "energy_above_hull_meV_per_atom": 42, "magnetic_order": "ferromagnetic"}, "notes_on_the_results": {"notes": ["The plasma frequency is 1.42 eV along b, 1.37 at 7° from the normal to the ab plane and 1.30 at 7° from a, with a root mean square of 1.37.", "The resistivity times λ is 37.7 × 10⁻¹⁶ Ω m² along b, 41.1 at 16° from the normal to the ab plane and 44.9 at 16° from a, with a harmonic mean of 41.0.", "The mean plasma frequency is 1.37 eV for the majority spin and 0.00 eV for the minority spin, which add in squares. In these sums the two spins have 0.39 and 0.00 states per eV and atom. With one relaxation time, the current's spin polarisation is 100%, in favour of the majority spin.", "The remaining notes are on the crystal's structure and ground state.", "The ground state leaves out spin–orbit coupling, which is strong on Ru, and can change or remove the moments, and with them the order and any gap."]}, "run_times": {"this_property": ["r²SCAN single point with band energies, 6 runs (20 atoms, 576 k-points, spin-polarised): from 53 s (bands at 104 k-points) to 2.9 min (bands at 341 k-points) on 16 vCPUs (Intel Xeon), summing to 11 min.", "BoltzTraP2, band interpolation and Boltzmann transport, 3 runs (20 atoms, 8 bands): from 4 s (104 irreducible k-points) to 7 s (683 irreducible k-points) on 4 vCPUs (AMD EPYC), summing to 15 s.", "Together these used 2.9 vCPU-hours."]}}